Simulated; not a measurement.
{"formula": "KSrPSe4", "space_group": "P2_1/m", "property": "Bader charges", "method": {"name": "r²SCAN+rVV10, with Bader's analysis of the density", "program": "our DFT code", "known_error": "In our tests on over 100 crystals, our DFT code's and VASP's mean charges of an element differed by 0.01 e in the median, and by about 0.3 e at most, in perchlorates, where our DFT code's match a calculation with all the electrons."}, "notes": ["A Bader charge is not an oxidation state: in a salt it's usually smaller, and in an alloy it also counts how the atoms share the space.", "Our own script averages the atoms' charges, and gives any maximum of the density on a bond between two like atoms of a non-metal or metalloid to those atoms.", "The remaining notes are on the crystal's structure and ground state.", "The gap in r²SCAN+rVV10 is typically 20 to 30% too narrow, by our tests."], "structure": {"cell": {"a": 6.904, "b": 6.951, "c": 8.912, "beta": 107.52}, "sites": [["K", "2e", 0.276, 0.25, 0.0695], ["Sr", "2e", 0.2318, 0.25, 0.5501], ["P", "2e", 0.7991, 0.25, 0.6983], ["Se", "2e", 0.6023, 0.25, 0.8514], ["Se", "2e", 0.6282, 0.25, 0.4443], ["Se", "4f", 0.0023, -0.0018, 0.7466]], "relaxed_in": "r²SCAN+rVV10", "starting_structure": "a calculated one, made by putting other elements into a structure from the Materials Project or the Crystallography Open Database and relaxing it with the learned potential PET-OMat"}, "values": {"mean_charges_e": {"K": 0.84, "Sr": 1.53, "P": 0.55, "Se": -0.73}, "mean_basin_volumes_Å3": {"K": 22.2, "Sr": 19.5, "P": 14.5, "Se": 36.9}}, "ground_state": {"method": "r²SCAN+rVV10", "program": "our DFT code", "energy_above_hull_meV_per_atom": 0, "magnetic_order": "none"}, "run_times": {"this_property": ["Our DFT code, r²SCAN+rVV10 single point with Bader charges (14 atoms, 96 k-points): 11 s on 16 vCPUs (AMD EPYC)."]}}